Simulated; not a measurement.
{"material": "amorphous Ta₄₄Zr₃₃Al₂₃ oxide", "nominal_atomic_percent": {"Al": 7.41, "O": 67.79, "Ta": 14.17, "Zr": 10.63}, "how_its_cells_were_made": "The learned potential PET-MAD-S 1.6 cooled 6 melts of about 102 atoms (starting temperature 4000 to 4500 K) at 89 to 98 K/ps, with its pressure corrected to DFT's, to 45% of their starting temperature, and then to 300 K in a few ps. VASP, in r²SCAN+rVV10 without spin, then relaxed each glass's atoms and volume at 0 K. Springs kept the hot anions from pairing. So fast a quench leaves more disorder than a real glass has, and the composition may really crystallise or unmix.", "cell": "Number 4 of 6. One cell's values scatter about the glass's.", "atoms_in_the_cell": {"Al": 7, "O": 70, "Ta": 15, "Zr": 11}, "structure": {"method": "A learned potential's quench, last relaxed in r²SCAN+rVV10 by our DFT code.", "cubic_cell_side_angstrom": 10.822, "positions_angstrom": {"Al": [[3.11, 2.47, 8.02], [10.43, 4.15, 2.14], [8.96, 3.1, 5.07], [5.16, 6.41, 3.04], [8.21, 0.04, 5.92], [2.37, 4.88, 2.11], [2.9, 7.22, 0.72]], "O": [[8.55, 0.25, 4.18], [1.41, 10.69, 6.16], [3.97, 5.98, 1.72], [4.55, 0.61, 1.03], [8.64, 4.77, 5.69], [10.78, 8.38, 3.01], [10.63, 2.85, 0.91], [6.99, 3.66, 0.46], [9.63, 6.47, 10.54], [2.46, 1.41, 9.3], [0.96, 8.97, 8.61], [8.24, 8.92, 5.89], [10.24, 0.41, 10.6], [3.96, 9.99, 6.13], [5.4, 5.7, 7.87], [2.57, 4.79, 6.15], [0.99, 3.63, 9.7], [4.82, 6.3, 4.74], [1.94, 0.83, 0.84], [0.01, 10.82, 2.34], [2.0, 1.39, 4.11], [4.46, 1.64, 7.16], [8.56, 8.98, 1.87], [0.03, 5.95, 2.47], [5.79, 8.69, 7.64], [9.5, 7.36, 7.64], [5.47, 3.99, 6.17], [3.67, 9.68, 8.52], [8.08, 4.41, 8.75], [6.94, 10.59, 1.05], [4.43, 0.67, 4.03], [5.33, 8.55, 10.72], [1.78, 5.63, 0.58], [8.97, 9.12, 9.28], [0.01, 8.39, 0.46], [3.3, 4.17, 8.55], [7.19, 7.13, 9.12], [3.29, 3.52, 1.37], [2.67, 10.14, 2.81], [7.4, 10.44, 7.83], [7.7, 1.54, 9.78], [2.56, 9.06, 0.27], [8.53, 6.85, 3.42], [0.08, 6.64, 5.3], [3.28, 6.75, 9.87], [9.81, 10.63, 6.99], [7.15, 2.9, 4.32], [7.97, 1.87, 1.65], [5.62, 8.09, 2.72], [8.81, 4.9, 1.47], [3.47, 7.19, 7.23], [2.33, 5.62, 3.76], [10.76, 2.79, 5.3], [3.81, 3.13, 4.11], [2.15, 8.54, 4.96], [1.21, 3.68, 2.84], [6.15, 5.02, 2.49], [5.39, 0.39, 9.42], [5.6, 2.58, 2.06], [7.29, 6.75, 6.55], [6.36, 0.51, 5.92], [8.79, 1.84, 6.34], [9.3, 3.45, 3.34], [5.63, 5.62, 10.47], [4.97, 2.8, 10.34], [7.54, 7.07, 0.95], [2.16, 7.76, 2.24], [1.85, 2.36, 6.77], [10.66, 1.72, 8.5], [0.82, 6.3, 8.62]], "Ta": [[7.54, 3.56, 2.46], [6.33, 1.55, 0.25], [0.12, 1.38, 6.64], [10.47, 7.76, 9.25], [9.47, 7.16, 1.73], [1.98, 5.16, 9.49], [6.59, 8.69, 1.28], [1.23, 7.15, 3.92], [1.15, 9.47, 1.68], [7.77, 8.42, 7.76], [2.79, 10.56, 4.66], [4.19, 5.61, 6.33], [0.69, 1.83, 10.49], [5.35, 10.67, 7.54], [5.05, 4.23, 0.81]], "Zr": [[5.04, 7.31, 9.03], [2.37, 8.91, 7.16], [7.17, 4.83, 7.11], [5.39, 2.19, 5.14], [3.46, 1.65, 2.42], [9.07, 0.39, 8.93], [3.47, 10.72, 10.31], [1.88, 3.45, 4.79], [7.79, 5.43, 10.39], [8.88, 0.13, 2.31], [8.91, 6.92, 5.33]]}}, "density": {"method": "The volume that VASP's r²SCAN+rVV10 gave after the learned potential's quench.", "known_error": "It was 4% from the measured density (root mean square) in 45 oxide glasses and dense films.", "g_per_cm3": 6.59}, "thermal_conductivity": {"method": "Calculated by the harmonic theory of Allen and Feldman, in r²SCAN+rVV10 without spin, by our plane-wave PAW DFT code. That relaxed the cell's atoms again at its volume, to 0.003 eV/Å, and found its force constants by perturbation theory, at 500 eV and Γ. They were interpolated to 4×4×4 wavevectors, with the long-ranged forces of the Born charges. A mode's diffusivity sums its couplings to the others by the heat flux, and we gave that sum's delta function a Gaussian's standard deviation of 1.2 meV, which is four spacings of the lower half of the modes. The modes have Bose–Einstein statistics, and the structure is frozen at every temperature. Anharmonicity, the long free paths of sound waves, any electrons' heat and a film's interfaces are left out.", "known_error": "It usually reads low, and it failed its check on films. For about 55 bulk oxide glasses at room temperature, it gave a median 0.8 of the measured value, and 0.65 to 1.1 for eight in ten. About a quarter of those were measured as diffusivities, which we multiplied by our own heat capacities. For 19 oxide and nitride films the median was 0.8 too, but that range was 0.5 to 1.6, and it predicted the changes between one laboratory's films no better than assuming none. In–Zn and In–Ga–Zn oxides read 0.45 to 0.75, and no oxide of Hf or Zr could be checked. Other temperatures are nearly unchecked, and the cold values can be much lower still, as Si₃N₄'s was at 100 K.", "at_300_k_w_per_m_k": 0.835, "along_x_y_and_z_at_300_k_w_per_m_k": [0.86, 0.83, 0.814], "by_temperature_w_per_m_k": {"100 K": 0.387, "150 K": 0.548, "200 K": 0.673, "250 K": 0.766, "300 K": 0.835, "400 K": 0.923, "500 K": 0.974, "600 K": 1.01}}, "dielectric_response": {"method": "Perturbation theory in r²SCAN+rVV10 by our DFT code, on a shifted 2×2×2 mesh, with the ions' part from the harmonic modes at Γ. One soft mode can dominate that part in a cell.", "known_error": "These weren't themselves checked against measurements. In 356 oxide cells both constants were a median 2% above those of a method in VASP, whose static constant erred by about 25% against measured oxides. That one was 1.6 to 1.8 times too high for five of nine films with much La or Zr, and only 0.4 to 0.6 of the four highest measured constants, those of Nb₂O₅, SrTa₂O₆, LaLuO₃ and a bismuth borate.", "electronic_dielectric_constant": 4.3, "static_dielectric_constant": 17.0, "mean_born_charges_e": {"Al": 3.27, "O": -2.37, "Ta": 5.79, "Zr": 5.13}}, "run_times": ["r²SCAN+rVV10 relaxation, perturbation theory with a field and Allen–Feldman sums in our DFT code (103 atoms): 750 s on 16 vCPUs (AMD EPYC)."]}